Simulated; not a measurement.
{"formula": "CaAl4O7", "space_group": "C2/c", "property": "surface energy and band edges", "of": {"face": "(1 0 0)", "termination": "O, with Al at 0.36 Å beneath it as cut"}, "method": {"name": "r²SCAN on a slab, with HSE06 for the band edges that are marked so", "program": "dft", "known_error": "In our tests on ten faces, ionisation energies were on average 0.4 eV off in HSE06 and 0.8 in r²SCAN, and up to 1.1 and 1.7 too low (MgO), and seven faces' affinities 0.3 and 0.4 eV off on average, and up to 0.9 and 1.2; the surface energy is untested."}, "notes": ["The cut breaks 8.3 Al–O (1.80 Å) bonds per nm², for the two new faces together.", "The slab is bare and stoichiometric. A learned potential (PET-OMat) chose its cut and starting positions, from which r²SCAN relaxed it, with its middle held. A reconstruction may have been missed.", "The remaining notes are on the crystal's structure and ground state.", "The gap in r²SCAN is typically 20 to 30% too narrow, by our tests."], "caution": "Some of these results are doubtful; see the notes after them.", "structure": {"cell": {"a": 12.856, "b": 8.875, "c": 5.449, "beta": 106.51}, "sites": [["Ca", "4e", 0, 0.1937, 0.25], ["Al", "8f", 0.1204, 0.4405, 0.7443], ["Al", "8f", 0.1632, 0.0861, 0.8038], ["O", "4e", 0, 0.468, 0.25], ["O", "8f", 0.1153, 0.0533, 0.0689], ["O", "8f", 0.1185, 0.2549, 0.6488], ["O", "8f", 0.1929, 0.4435, 0.0809]], "relaxed_in": "r²SCAN", "starting_structure": "a measured one from the Crystallography Open Database", "slab": {"atoms": 72, "thickness_A": 18.5, "surface_cell": {"a": 5.45, "b": 8.87, "gamma": 90.0}}}, "values": {"surface_energy_J_per_m2": 1.04, "ionisation_energy_eV": 6.85, "electron_affinity_eV": 2.08, "ionisation_energy_hse06_eV": 7.63, "electron_affinity_hse06_eV": 1.81, "gap_at_face_eV": 4.77, "tensile_surface_stress_averaged_over_directions_N_per_m": -2.7, "outer_atoms_move_out_from_slab_middle_A": {"O": -0.2}}, "ground_state": {"method": "r²SCAN", "program": "dft", "energy_above_hull_meV_per_atom": 2, "magnetic_order": "none"}, "notes_on_the_results": {"notes": ["Relaxing forms new Al–O bonds of 1.81 Å in place of severed ones.", "It moves Al atoms by up to 2.0 Å, so the values are of a face that has rearranged, and may no longer end as it was cut.", "The surface energy isn't converged with thickness: a thinner slab gives 0.93 J/m².", "The surface stress isn't converged with thickness: a thinner slab gives -3.7 N/m."]}, "run_times": {"this_property": ["The learned potential PET-OMat, first guess at the structure, which DFT may not use (24 atoms): 9 s on 4 vCPUs (Intel Xeon).", "The learned potential PET-OMat, screening and relaxations of candidate slabs, 3 runs (at most 128 atoms): from 2.3 min (1 face) to 8.3 min (15 faces) on 16 vCPUs (AMD EPYC), summing to 14 min.", "r²SCAN relaxation in a fixed cell, 6 runs (cell with vacuum): from 50 s (48 atoms, 9 k-points, 5 steps) to 7.0 min (72 atoms, 9 k-points, 33 steps) on 16 vCPUs, summing to 15 min.", "r²SCAN single point, 8 runs (cell with vacuum): from 9 s (48 atoms, 12 k-points) to 31 s (72 atoms, 9 k-points) on 16 vCPUs, summing to 2.4 min.", "r²SCAN single point, 4 runs: from 6 s (24 atoms, 45 k-points) to 16 s (48 atoms, 6 k-points, cell with vacuum) on 4 vCPUs (AMD EPYC), summing to 39 s.", "r²SCAN single point with band energies, 3 runs (72 atoms, cell with vacuum): from 52 s (12 k-points, bands at 29 k-points) to 2.1 min (9 k-points, bands at 20 k-points) on 16 vCPUs, summing to 4.5 min.", "r²SCAN single point with band energies, 2 runs (24 atoms, bands at 1 k-point): 6 s (30 k-points) and 7 s (36 k-points) on 4 vCPUs (AMD EPYC).", "HSE06 single point, 4 runs: from 60 s (24 atoms, 30 k-points) to 10 min (48 atoms, 4 k-points, cell with vacuum) on 16 vCPUs, summing to 21 min.", "Together these used 15 vCPU-hours.", "These runs were for 3 cuts of its faces together."]}}